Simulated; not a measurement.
{"formula": "Ti5Mn4Fe", "space_group": "P4/mmm", "property": "magnetic ground state among collinear orders", "method": {"name": "r²SCAN", "program": "dft", "known_error": "On metals of V to Ni other than oxides and halides in our tests, it told rightly whether a magnet has a net moment or is an antiferromagnet in 82 of 96, made strong magnets' net moments 14% too large on average, and gave moments to 13 of 22 that have no magnetic order. Its competing phases and elements may have used any of our builds. Put on one zero, their energies agreed within 0.13 meV per atom in nine of ten, but about one magnetic run in fifty ended in another state."}, "notes": ["The moments are spins alone, and a site's is that within a sphere whose radius is about 0.4 of its atom's shortest bond.", "A label such as Ti1 counts that element's sites, in the structure's order.", "Moments that are too large can reverse the polarisation's sign, as they do in iron.", "r²SCAN puts the magnetic metals Cr, Fe and Co too low in energy beside many of their compounds, so one that has been made can seem unstable, most of all where that element is among its competing phases.", "In our tests r²SCAN made most magnetic metals' net moments too large, a few by over half. A weak moment can be several times too large, and even a large one may not be real."], "caution": "Some of these results are doubtful; see the notes after them.", "structure": {"cell": {"a": 3.012, "c": 15.106}, "sites": [["Ti", "1a", 0, 0, 0], ["Ti", "2g", 0, 0, 0.1995], ["Ti", "2g", 0, 0, 0.4031], ["Mn", "2h", 0.5, 0.5, 0.1005], ["Mn", "2h", 0.5, 0.5, 0.3003], ["Fe", "1d", 0.5, 0.5, 0.5]], "relaxed_in": "r²SCAN", "starting_structure": "a calculated one from the Alexandria database"}, "values": {"magnetic_order": "ferrimagnetic", "kind_of_order_is_decided_in_this_method": true, "net_moment_μB_per_formula_unit": 3.94, "magnetisation_T": 0.34, "site_moments_μB": {"Ti1": -0.78, "Ti2": -0.82, "Ti3": -0.81, "Mn1": 1.94, "Mn2": 2.17, "Fe": 1.55}, "spin_polarisation_at_fermi_level_percent": -63, "list_of_orders": [{"order": "the ground state's order (spins opposed in all of the Fe–Ti3 pairs at 2.58 Å, all of the Mn1–Ti2 pairs at 2.60 Å, none of the Mn1–Mn1 pairs at 3.01 Å, none of the Fe–Mn2 pairs at 3.02 Å and all of the Fe–Ti2 pairs at 5.01 Å)", "energy_meV_per_magnetic_atom": 0}, {"order": "spins opposed in all of the Mn1–Ti2 pairs at 2.60 Å and none of the Mn1–Mn1 pairs at 3.01 Å (0.4 to 0.8 μB on only 4/5 of the Ti and no moment on Fe)", "energy_meV_per_magnetic_atom": 40}, {"order": "spins opposed in all of the Fe–Ti3 pairs at 2.58 Å, all of the Mn1–Ti2 pairs at 2.60 Å, none of the Mn1–Mn1 pairs at 3.01 Å, half of the Fe–Mn2 pairs at 3.02 Å and all of the Fe–Ti2 pairs at 5.01 Å (0.8 μB on only 3/5 of the Ti and 1.2 μB on Fe)", "energy_meV_per_magnetic_atom": 52}]}, "ground_state": {"method": "r²SCAN", "program": "dft", "energy_above_hull_meV_per_atom": 4}, "notes_on_the_results": {"notes": ["By their coarse meshes of k-points, the list's energies can be several meV off.", "The polarisation is averaged over about 0.1 eV, and is negative since it favours the minority spin.", "This is the lowest state found from 94 collinear starts. The list's distances and energies, per Mn or Fe atom, are from rougher runs with fewer k-points, on the structure relaxed from parallel spins. Some spins of a parallel start turned over by themselves, so there is no relaxed parallel state to compare with. The list leaves out further states, from +53 up."]}}